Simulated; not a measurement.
{"formula": "Mg3TiO2(BO3)2", "space_group": "Pmc2_1", "property": "Seebeck coefficient against doping and temperature", "of": {"carriers": "electrons"}, "method": {"name": "Boltzmann equation at a constant relaxation time, on HSE06's bands with spin–orbit coupling, as our own script fitted them to its levels and r²SCAN's", "program": "The DFT code and BoltzTraP2 26.3.1", "known_error": "In our only tests with gaps over 1 eV in r²SCAN, on three oxides and TiCoSb, whose gaps reach 2.2 eV, it fell short of all 14 measured coefficients, typically by a third. Our checks add no k-points between the lines that a note describes, so a value can occasionally be off by several times what they show, above all where many bands cross near an edge, as in a supercell."}, "notes": ["Each mass is that of one parabolic band with as many electrons and the same conductivity or Seebeck coefficient.", "While one sign of carrier conducts, the coefficient depends on how the relaxation time changes with energy, and not on its length. The second set of values has scattering in proportion to the density of states, which in doped crystals missed measurements by more, nearly always falling short, and sometimes had the wrong sign.", "The highest power factor is sought among the dopings of 10¹⁷ to 10²¹ per cm³ that give the coefficient the carriers' own sign, and leave the Fermi level within 0.5 eV of the gap.", "Doping only moves the Fermi level in the static crystal's bands, which is crude at 10²¹ per cm³. Phonon drag and polarons are left out, and whether the crystal can be so doped or so heated isn't calculated.", "The remaining notes are on the crystal's structure and ground state.", "The gap in r²SCAN is typically 20 to 30% too narrow, by our tests."], "caution": "Some of these results are doubtful; see the notes after them.", "values": {"net_doping_per_cm3": [1e+18, 1e+19, 1e+20, 1e+21], "seebeck_coefficient_microvolt_per_K": {"300 K": [-698, -499, -301, -105], "600 K": [-743, -545, -346, -144], "900 K": [-774, -576, -378, -177]}, "seebeck_coefficient_with_scattering_by_density_of_states_microvolt_per_K": {"300 K": [-678, -480, -282, -91], "600 K": [-730, -532, -333, -132], "900 K": [-764, -565, -366, -166]}, "seebeck_coefficient_by_axis_microvolt_per_K": {"a": {"300 K": [-702, -503, -305, -109], "600 K": [-746, -548, -349, -147], "900 K": [-777, -578, -380, -180]}, "b": {"300 K": [null, null, null, null], "600 K": [null, null, null, null], "900 K": [null, null, null, null]}, "c": {"300 K": [-672, -473, -274, -65], "600 K": [-712, -513, -314, -108], "900 K": [-743, -544, -346, -143]}}, "conductivity_over_relaxation_time_1e18_per_ohm_m_s": {"300 K": [0.0058, 0.058, 0.57, 5.0], "600 K": [0.004, 0.04, 0.39, 3.3], "900 K": [0.0026, 0.026, 0.25, 2.2]}, "conductivity_over_relaxation_time_by_axis_1e18_per_ohm_m_s": {"a": {"300 K": [0.015, 0.15, 1.5, 14], "600 K": [0.011, 0.11, 1.1, 9.3], "900 K": [0.0072, 0.072, 0.71, 6.2]}, "b": {"300 K": [null, null, null, null], "600 K": [null, null, null, null], "900 K": [null, null, null, null]}, "c": {"300 K": [0.0017, 0.017, 0.16, 1.2], "600 K": [0.00091, 0.0091, 0.089, 0.67], "900 K": [0.00051, 0.0051, 0.05, 0.4]}}, "fermi_level_above_the_conduction_band_bottom_eV": {"300 K": [-0.16, -0.1, -0.03, 0.05], "600 K": [-0.36, -0.24, -0.12, 0.01], "900 K": [-0.59, -0.41, -0.23, -0.04]}, "conductivity_mass_in_electron_masses": {"300 K": [4.9, 4.9, 4.9, 5.7], "600 K": [7.1, 7.1, 7.2, 8.4], "900 K": [11, 11, 11, 13]}, "seebeck_mass_in_electron_masses": {"300 K": [4.9, 4.9, 4.8, 3.8], "600 K": [3.5, 3.5, 3.4, 2.9], "900 K": [2.9, 2.9, 2.9, 2.6]}, "highest_power_factor_over_relaxation_time_1e10_W_per_m_K2_s": {"300 K": 7.2, "600 K": 7.7, "900 K": 7.1}, "doping_at_that_power_factor_per_cm3": {"300 K": 4e+20, "600 K": 6e+20, "900 K": 8e+20}, "seebeck_coefficient_at_that_power_factor_microvolt_per_K": {"300 K": -182, "600 K": -195, "900 K": -201}, "gap_of_these_bands_eV": 4.15}, "structure": {"cell": {"a": 3.091, "b": 9.391, "c": 9.288}, "sites": [["Mg", "2a", 0, 0.0697, 0], ["Mg", "2a", 0, 0.3205, 0.4737], ["Mg", "2b", 0.5, 0.4355, 0.2045], ["Ti", "2b", 0.5, 0.184, 0.7091], ["B", "2a", 0, 0.3808, 0.9302], ["B", "2b", 0.5, 0.121, 0.2728], ["O", "2a", 0, 0.1299, 0.6026], ["O", "2a", 0, 0.2464, 0.8582], ["O", "2a", 0, 0.3833, 0.0746], ["O", "2a", 0, 0.4971, 0.3496], ["O", "2b", 0.5, 0.007, 0.8521], ["O", "2b", 0.5, 0.1114, 0.1278], ["O", "2b", 0.5, 0.2501, 0.3427], ["O", "2b", 0.5, 0.3555, 0.6241]], "relaxed_in": "r²SCAN", "starting_structure": "a calculated one from the Materials Project"}, "ground_state": {"method": "r²SCAN", "program": "dft", "energy_above_hull_meV_per_atom": 10, "magnetic_order": "none"}, "notes_on_the_results": {"notes": ["The bands are r²SCAN's, corrected by a fit to HSE06's own levels at 38 k-points. Near the edges the fit misses a point that is left out of it by about 2 meV, on average.", "The bands have a gap of 4.15 eV, against a gap of 2.81 eV in r²SCAN with spin–orbit coupling.", "Within 0.3 eV of their bottom, the conduction bands have minima at the zone-boundary point k = (0, 0.5, 0) (one valley), at the zone-boundary point k = (0, 0, 0.5) (one valley, 0.04 eV higher), at the zone-boundary point k = (0.5, 0.5, 0) (one valley, 0.29 eV higher), at the zone-boundary point k = (0.5, 0, 0) (one valley, in one spin–orbit branch, 0.29 eV higher) and further off at other points. Here k is in the reciprocal axes of the conventional cell. Valleys with a barrier of under 15 meV between them count as one. Where the coupling parts the spins, a valley that is named for a point may lie beside it. Where two bands cross, the interpolation can make the crossing look like a valley.", "The sums count the calculated bands' states within 1.2 eV of the band edges, with BoltzTraP2's limit on the Fermi function's argument (fd._FD_XMAX) set to 60. For the second set, our script finds the mean squared velocity at each energy in bins of 0.005 meV, on up to eight randomly shifted k-meshes.", "BoltzTraP2 interpolated the bands from 294 k-points that symmetry leaves distinct, and misses further points near the edges by about 1 meV. The crystal's lattice planes lie up to 9.4 Å apart, so each k-point near a band edge was put on a line of 12 across the zone, at right angles to those planes. As a check, the sums were repeated with lines of half as many, and with a Fourier series that is smoother from one line to the next, each time with other random shifts. That changes the given tables of Seebeck coefficients and conductivities by 3% or less, with a coefficient's size taken as at least 86 μV/K and at most 500. The values along an axis are null wherever it conducts under 2% as well as the best, since the fit's errors of a few meV can exceed the bands' own dispersion along it.", "The values without an axis are for grains of all orientations side by side. It can conduct under 5% as well along b as it does at best, so the coefficient there is of little use."]}, "run_times": {"this_property": ["r²SCAN+SOC single point with band energies, 4 runs (28 atoms, 32 k-points): from 20 s (bands at 36 k-points) to 89 s (bands at 44 k-points) on 16 vCPUs, summing to 3.2 min.", "Gaussian-process model of a hybrid's correction to the bands, 3 runs: 1 to 2 s each on 4 vCPUs (AMD EPYC), summing to 4 s.", "HSE06+SOC single point with band energies, 3 runs (28 atoms, 12 k-points, light settings): from 2.3 min (bands at 12 k-points) to 3.6 min (bands at 9 k-points) on 16 vCPUs, summing to 8.2 min.", "r²SCAN+SOC single point with band energies, 3 runs (28 atoms, 32 k-points, bands at 69 k-points): 2.1 to 3.3 min each on 16 vCPUs (Intel Xeon), summing to 8.5 min.", "BoltzTraP2, band interpolation and Boltzmann transport, 3 runs (28 atoms, 36 bands): from 30 s (294 irreducible k-points) to 33 s (156 irreducible k-points) on 4 vCPUs (Intel Xeon), summing to 94 s.", "BoltzTraP2, band interpolation and search for valleys (28 atoms, 36 bands, 93 irreducible k-points): 2 s on 4 vCPUs (Intel Xeon).", "Together these used 5.4 vCPU-hours."]}}